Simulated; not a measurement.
{"material": "Ni₂B on AlGaN₂(0001)", "family": "contacts to nitride semiconductors", "design": {"semiconductor": "AlGaN2", "face": "(0001)", "contact": "Ni2B"}, "name": "Ni₂B on AlGaN₂(0001)", "semiconductor": "AlGaN2", "semiconductor_face": "(0001)", "contact": "Ni2B", "contact_structure": "relaxed from COD 1511265", "contact_space_group": "I4/mcm", "spin": "none, so any magnetic order is left out", "terminating_element": null, "segregated_element": null, "method": "Periodic cells of alternating semiconductor and contact, each with two interfaces and its own orientation of the contact, which takes the strain. The learned potential PET-MAD chose each cell's endings and arrangement. Our DFT code then relaxed all but the semiconductor's middle in r²SCAN (PAW, 480 eV). A barrier joins r²SCAN's Fermi level to the bulk's HSE06 band edges through the electrostatic potential in that middle, with spin–orbit coupling in the valence edge. It is the named face's, and the interface energy is the mean of that face's and the opposite one's. The interface energy is against the bulk semiconductor and the strained contact, whose strain energy is the learned potential's, at the chemical potentials given, which are in the middle of any range that is left free, and against the pure element for any added atoms. That with no reservoir has each cell at the potentials that favour it least, of those that the two crystals allow with the difference between the two mixed elements held as given. A relaxation has settled once its forces are under 0.12 eV/Å and the next step promises under 0.03 eV, or once they are under 0.35 eV/Å and two steps have gained under 0.03 eV.", "check_against_measurements": {"summary": "This method failed its comparison with measurements on such contacts. Against published electron barriers of 13 contacts on GaN and AlN, it was 1.16 eV off (root mean square), though studies of n-type and p-type layers differ by more than that among themselves. Within one study, the difference between two contacts was 1.00 eV off, which is worse than the 0.42 eV of predicting none. AlGaN₂, BN, most compounds and interface energies are unchecked. That comparison came before the search was made to favour stoichiometric faces, and a rerun of most of its cases was still worse than predicting none. The calculated gaps of GaN and AlN are 3.15 and 5.61 eV, against a measured 3.43 (Liu et al., MRS Proceedings) and 6.02 (Physical Review B 82, 075208, 2010). So these values are this method's, and aren't known to be a real contact's.", "properties": {}}, "notes": ["across this face the ordered alloy is a stack of pure planes, and each face is tried with only three of its four endings, so which parent compound's layer the contact meets, and a surplus of up to a plane, needn't be a preference", "on this polar face the barrier is rough, as the potential's slope in the semiconductor's middle is followed in a straight line to the face", "every interface is clean and at 0 K; the search lets the outer 3 to 4 Å of each crystal mix, which for a reactive metal can take up most or all of the contact, as that may be only 11 Å thick", "the search is short and can miss the lowest arrangement, and the barriers have no image lowering or band bending", "the k-mesh is shifted to leave out the zone's centre, so states at a band's very edge aren't sampled; a negative barrier means that the Fermi level lies in the band, and its size is rough", "VASP supplied the band edges' small steps from the k-mesh to the true extrema, and the spin–orbit shift", "the two mixed elements' chemical potentials differ as the energies of formation of AlN and GaN do, or as nearly as the contact allows", "in choosing the cells, any more or less N than a stoichiometric face has was priced at whichever end of the semiconductor's range of chemical potentials favours it least", "AlGaN₂ is an ordered crystal, which stands for the alloy with equal parts", "the search could add or remove outer atoms, so the element that meets the contact needn't be the one that usually ends this face"], "electron_barrier_eV": 2.18, "hole_barrier_eV": 2.0, "hse06_band_gap_eV": 4.18, "interface_energy_J_per_m2": 2.02, "interface_energy_with_no_reservoir_J_per_m2": 2.09, "values_are": "means over the cells", "cells_without_a_result": 0, "barrier_standard_error_eV": 0.14, "barrier_standard_error_is": "from the 0.27 eV by which such a contact's cells usually scatter", "chemical_potentials_against_the_elements_eV": {"Al": -2.6, "Ga": -0.65, "N": -0.65, "Ni": -0.22, "B": -0.43}, "cells": [{"contact_face": "(112)", "contact_strains_percent": [3.4, 2.2], "area_angstrom2": 60.0, "formula": "Al28B28Ga35N63Ni53", "electron_barrier_eV": 1.98, "hole_barrier_eV": 2.2, "interface_energy_J_per_m2": 2.0, "rough_electron_barrier_at_the_opposite_face_eV": 1.09, "k_mesh": [4, 4, 1], "largest_force_eV_per_angstrom": 0.1, "relaxation_settled": true, "thickest_mixed_layer_angstrom": 0.0, "contact_atoms": 81, "contact_atoms_over_3.6_angstrom_from_the_semiconductors": 49, "structure_from_the_learned_potential": {"lattice_angstrom": [[-1.573, 8.172, 0.0], [-6.291, -5.448, 0.0], [-1.702, -0.384, 35.375]], "species": ["Ni", "Ni", "Ni", "Ni", "Ni", "Ni", "B", "B", "B", "Ni", "B", "Ni", "Ni", "Ni", "Ni", "Ni", "Ni", "Ni", "B", "B", "B", "B", "N", "N", "N", "N", "N", "N", "N", "Ga", "Ga", "Ga", "Ga", "Ga", "Ga", "Ga", "N", "N", "N", "N", "N", "N", "N", "Al", "Al", "Al", "Al", "Al", "Al", "Al", "N", "N", "N", "N", "N", "N", "N", "Ga", "Ga", "Ga", "Ga", "Ga", "Ga", "Ga", "N", "N", "N", "N", "N", "N", "N", "Al", "Al", "Al", "Al", "Al", "Al", "Al", "N", "N", "N", "N", "N", "N", "N", "Ga", "Ga", "Ga", "Ga", "Ga", "Ga", "Ga", "N", "N", "N", "N", "N", "N", "N", "Al", "Al", "Al", "Al", "Al", "Al", "Al", "N", "N", "N", "N", "N", "N", "N", "Ga", "Ga", "Ga", "Ga", "Ga", "Ga", "Ga", "N", "N", "N", "N", "N", "N", "N", "Al", "Al", "Al", "Al", "Al", "Al", "Al", "N", "N", "N", "N", "N", "N", "N", "Ga", "Ga", "Ga", "Ga", "Ga", "Ga", "Ga", "Ni", "Ni", "Ni", "Ni", "Ni", "Ni", "B", "Ni", "B", "B", "B", "Ni", "Ni", "Ni", "Ni", "B", "B", "Ni", "B", "Ni", "Ni", "B", "Ni", "Ni", "Ni", "Ni", "Ni", "B", "B", "Ni", "Ni", "Ni", "Ni", "B", "B", "Ni", "Ni", "Ni", "Ni", "B", "B", "Ni", "Ni", "Ni", "Ni", "B", "B", "Ni", "Ni", "Ni", "Ni", "B", "B", "Ni", "Ni", "Ni", "Ni", "B", "B"], "cartesian_positions_angstrom": [[-6.435, 2.072, -14.952], [-3.276, 4.778, -14.828], [-6.422, -2.768, -14.359], [-3.381, 0.056, -14.347], [-2.512, 7.015, -13.732], [-7.273, -0.249, -13.712], [-6.084, -4.784, -13.731], [-2.87, -2.005, -13.676], [-2.168, 3.382, -13.68], [-4.109, 2.472, -13.67], [-5.326, 0.655, -13.652], [-5.761, 4.374, -13.356], [-1.673, 1.287, -13.206], [-4.924, -1.343, -13.184], [-6.477, 2.042, -12.638], [-3.37, 4.778, -12.458], [-2.633, -0.647, -12.171], [-0.888, 3.334, -12.158], [-0.602, -0.01, -12.067], [-6.198, -0.203, -12.033], [-4.801, 3.163, -11.974], [-4.763, -2.682, -11.838], [-0.024, -0.011, -10.689], [-6.262, 0.016, -10.583], [-4.735, 2.798, -10.568], [-3.156, 5.406, -10.547], [-1.534, 2.746, -10.474], [-3.147, -0.018, -10.45], [-4.727, -2.744, -10.431], [-3.108, 1.813, -9.961], [-6.294, 1.833, -9.899], [-1.605, 4.551, -9.853], [-1.591, -0.982, -9.844], [-6.341, -3.668, -9.834], [-4.697, -0.871, -9.813], [-4.662, 4.578, -9.771], [-6.297, 1.821, -7.964], [-3.156, 1.826, -7.954], [-6.286, -3.658, -7.902], [-1.563, 4.555, -7.898], [-1.556, -0.918, -7.899], [-4.731, -0.911, -7.884], [-4.722, 4.544, -7.858], [-1.583, 2.723, -7.336], [-3.14, 0.014, -7.334], [-4.711, 2.715, -7.319], [-6.295, 0.004, -7.304], [-1.572, 8.162, -7.3], [-4.729, -2.727, -7.29], [-3.134, 5.448, -7.284], [-4.724, -2.722, -5.422], [-6.292, 0.008, -5.432], [-3.143, 0.004, -5.447], [-4.723, 2.718, -5.441], [0.004, -0.003, -5.43], [-1.576, 2.724, -5.448], [-3.146, 5.447, -5.416], [-6.297, -3.631, -4.751], [-1.571, 4.537, -4.751], [-4.715, -0.902, -4.754], [-6.29, 1.817, -4.743], [-1.575, -0.905, -4.75], [-3.145, 1.816, -4.756], [-4.722, 4.536, -4.751], [-6.291, -3.632, -2.798], [-1.573, 4.54, -2.798], [-4.718, -0.908, -2.798], [-6.291, 1.816, -2.798], [-1.573, -0.908, -2.798], [-3.145, 1.816, -2.798], [-4.718, 4.54, -2.798], [-4.718, -2.724, -2.226], [-6.291, 0.0, -2.226], [-3.145, 0.0, -2.226], [-4.718, 2.724, -2.226], [0.0, 0.0, -2.226], [-1.573, 2.724, -2.226], [-3.145, 5.448, -2.226], [-4.718, -2.724, -0.334], [-6.291, 0.0, -0.334], [-3.145, 0.0, -0.334], [-4.718, 2.724, -0.334], [0.0, 0.0, -0.334], [-1.573, 2.724, -0.334], [-3.145, 5.448, -0.334], [-6.291, -3.632, 0.334], [-1.573, 4.54, 0.334], [-4.718, -0.908, 0.334], [-6.291, 1.816, 0.334], [-1.573, -0.908, 0.334], [-3.145, 1.816, 0.334], [-4.718, 4.54, 0.334], [-6.291, -3.632, 2.3], [-1.573, 4.54, 2.3], [-4.718, -0.908, 2.3], [-6.291, 1.816, 2.3], [-1.573, -0.908, 2.3], [-3.145, 1.816, 2.3], [-4.718, 4.54, 2.3], [-4.718, -2.724, 2.872], [-6.291, 0.0, 2.872], [-3.145, 0.0, 2.872], [-4.718, 2.724, 2.872], [0.0, 0.0, 2.872], [-1.573, 2.724, 2.872], [-3.145, 5.448, 2.872], [-4.716, -2.726, 4.766], [-6.299, -0.003, 4.77], [-3.146, 0.002, 4.769], [-4.715, 2.725, 4.77], [-0.004, 0.001, 4.774], [-1.574, 2.73, 4.775], [-3.142, 5.448, 4.77], [-6.291, -3.627, 5.423], [-1.578, 4.543, 5.445], [-4.722, -0.908, 5.414], [-6.288, 1.814, 5.415], [-1.578, -0.912, 5.427], [-3.142, 1.817, 5.428], [-4.714, 4.544, 5.423], [-4.725, -0.91, 7.372], [-6.283, 1.812, 7.378], [-4.708, 4.548, 7.39], [-6.286, -3.626, 7.396], [-1.585, -0.916, 7.404], [-3.139, 1.815, 7.406], [-1.58, 4.545, 7.442], [-7.861, 2.717, 7.912], [-4.718, 2.737, 7.94], [-3.168, -0.009, 7.947], [-4.702, -2.714, 7.947], [-1.566, 2.717, 7.972], [-6.274, 0.002, 7.956], [-3.162, 5.452, 8.004], [-7.862, 2.7, 9.793], [-4.728, 2.746, 9.832], [-4.664, -2.706, 9.838], [-3.217, -0.026, 9.85], [-6.245, 0.009, 9.866], [-1.552, 2.707, 9.889], [-3.177, 5.461, 9.961], [-6.166, -3.69, 10.474], [-3.228, 1.768, 10.491], [-1.54, 4.598, 10.503], [-1.59, -0.797, 10.507], [-6.292, 1.813, 10.515], [-4.742, -0.947, 10.668], [-4.767, 4.502, 10.681], [-1.578, 2.616, 11.917], [-3.207, 5.822, 12.269], [-6.403, 3.228, 12.459], [-5.441, -2.465, 12.778], [-2.312, 0.276, 12.787], [-7.126, -0.583, 12.88], [-3.465, -1.636, 12.871], [-3.974, 2.163, 12.889], [-0.432, 1.211, 12.915], [-6.034, 1.301, 12.922], [-2.764, 3.897, 12.961], [-4.77, 4.532, 13.398], [-1.713, 7.281, 13.417], [-4.739, -0.189, 13.52], [-1.643, 2.512, 14.172], [-4.37, -2.229, 14.53], [-6.759, 0.523, 14.567], [-2.433, -1.342, 14.591], [-1.28, 0.467, 14.598], [-2.449, 5.022, 14.656], [-5.595, -4.032, 14.651], [-3.629, 3.189, 14.644], [-5.597, 2.303, 14.652], [-6.267, -1.482, 15.11], [-3.305, 1.07, 15.158], [-4.865, 4.525, 15.792], [-1.71, 7.246, 15.806], [-4.451, 2.445, 16.376], [-1.291, 5.188, 16.355], [-4.057, -1.179, 16.352], [-0.94, 1.539, 16.39], [-2.516, 3.368, 16.395], [-5.646, 0.65, 16.367], [-5.266, -2.951, 16.37], [-2.128, -0.246, 16.367], [-3.29, 5.868, 16.959], [-6.435, 3.151, 16.959], [-3.335, 1.069, 17.543], [-6.481, -1.657, 17.499], [-2.949, -1.005, 18.124], [-6.094, -3.727, 18.151], [-4.146, 3.547, 18.15], [-7.274, 0.829, 18.127], [-0.98, -0.082, 18.137], [-4.156, -2.805, 18.146], [-5.322, 1.746, 18.136], [-2.182, 4.466, 18.137], [-1.752, 2.42, 18.679], [-4.919, -0.314, 18.677], [-3.418, 5.757, 19.321], [-6.537, 3.066, 19.33], [-2.999, 3.705, 19.885], [-6.172, 1.009, 19.89], [-2.632, 0.085, 19.852], [-5.743, -2.686, 19.96], [-1.044, 4.639, 19.872], [-4.202, 1.92, 19.916], [-3.826, -1.717, 19.896], [-0.646, 0.987, 19.928]]}, "structure_relaxed_in_r2scan": {"lattice_angstrom": [[-1.573, 8.172, 0.0], [-6.291, -5.448, 0.0], [-1.692, -0.382, 35.364]], "species": ["Ni", "Ni", "Ni", "Ni", "Ni", "Ni", "B", "B", "B", "Ni", "B", "Ni", "Ni", "Ni", "Ni", "Ni", "Ni", "Ni", "B", "B", "B", "B", "N", "N", "N", "N", "N", "N", "N", "Ga", "Ga", "Ga", "Ga", "Ga", "Ga", "Ga", "N", "N", "N", "N", "N", "N", "N", "Al", "Al", "Al", "Al", "Al", "Al", "Al", "N", "N", "N", "N", "N", "N", "N", "Ga", "Ga", "Ga", "Ga", "Ga", "Ga", "Ga", "N", "N", "N", "N", "N", "N", "N", "Al", "Al", "Al", "Al", "Al", "Al", "Al", "N", "N", "N", "N", "N", "N", "N", "Ga", "Ga", "Ga", "Ga", "Ga", "Ga", "Ga", "N", "N", "N", "N", "N", "N", "N", "Al", "Al", "Al", "Al", "Al", "Al", "Al", "N", "N", "N", "N", "N", "N", "N", "Ga", "Ga", "Ga", "Ga", "Ga", "Ga", "Ga", "N", "N", "N", "N", "N", "N", "N", "Al", "Al", "Al", "Al", "Al", "Al", "Al", "N", "N", "N", "N", "N", "N", "N", "Ga", "Ga", "Ga", "Ga", "Ga", "Ga", "Ga", "Ni", "Ni", "Ni", "Ni", "Ni", "Ni", "B", "Ni", "B", "B", "B", "Ni", "Ni", "Ni", "Ni", "B", "B", "Ni", "B", "Ni", "Ni", "B", "Ni", "Ni", "Ni", "Ni", "Ni", "B", "B", "Ni", "Ni", "Ni", "Ni", "B", "B", "Ni", "Ni", "Ni", "Ni", "B", "B", "Ni", "Ni", "Ni", "Ni", "B", "B", "Ni", "Ni", "Ni", "Ni", "B", "B", "Ni", "Ni", "Ni", "Ni", "B", "B"], "cartesian_positions_angstrom": [[-6.451, 2.082, -14.941], [-3.303, 4.799, -14.823], [-6.453, -2.746, -14.348], [-3.36, 0.041, -14.356], [-2.504, 7.008, -13.696], [-7.269, -0.247, -13.711], [-6.075, -4.794, -13.704], [-2.869, -2.001, -13.682], [-2.186, 3.418, -13.732], [-4.095, 2.471, -13.657], [-5.288, 0.647, -13.655], [-5.756, 4.37, -13.366], [-1.65, 1.279, -13.167], [-4.934, -1.337, -13.169], [-6.419, 2.014, -12.647], [-3.369, 4.743, -12.45], [-2.718, -0.616, -12.188], [-0.985, 3.366, -12.174], [-0.534, -0.009, -12.065], [-6.175, -0.126, -12.057], [-4.776, 3.161, -11.971], [-4.682, -2.66, -11.85], [-0.057, -0.007, -10.639], [-6.256, 0.016, -10.579], [-4.733, 2.793, -10.554], [-3.163, 5.4, -10.504], [-1.534, 2.751, -10.446], [-3.136, -0.021, -10.406], [-4.717, -2.742, -10.431], [-3.107, 1.812, -9.957], [-6.306, 1.837, -9.919], [-1.6, 4.557, -9.859], [-1.593, -0.98, -9.843], [-6.335, -3.661, -9.841], [-4.7, -0.872, -9.82], [-4.67, 4.568, -9.76], [-6.295, 1.82, -7.96], [-3.156, 1.83, -7.936], [-6.283, -3.654, -7.894], [-1.56, 4.556, -7.886], [-1.555, -0.919, -7.877], [-4.731, -0.913, -7.874], [-4.724, 4.542, -7.839], [-1.58, 2.725, -7.341], [-3.139, 0.013, -7.341], [-4.713, 2.714, -7.32], [-6.293, 0.006, -7.31], [-1.57, 8.162, -7.305], [-4.729, -2.725, -7.288], [-3.132, 5.448, -7.288], [-4.723, -2.722, -5.41], [-6.29, 0.009, -5.426], [-3.141, 0.002, -5.44], [-4.722, 2.716, -5.432], [0.007, -0.003, -5.423], [-1.573, 2.723, -5.441], [-3.144, 5.445, -5.408], [-6.297, -3.632, -4.755], [-1.568, 4.536, -4.756], [-4.714, -0.901, -4.758], [-6.289, 1.817, -4.746], [-1.574, -0.906, -4.757], [-3.143, 1.815, -4.762], [-4.72, 4.535, -4.755], [-6.291, -3.632, -2.798], [-1.573, 4.54, -2.798], [-4.718, -0.908, -2.798], [-6.291, 1.816, -2.798], [-1.573, -0.908, -2.798], [-3.145, 1.816, -2.798], [-4.718, 4.54, -2.798], [-4.718, -2.724, -2.226], [-6.291, 0.0, -2.226], [-3.145, 0.0, -2.226], [-4.718, 2.724, -2.226], [0.0, 0.0, -2.226], [-1.573, 2.724, -2.226], [-3.145, 5.448, -2.226], [-4.718, -2.724, -0.334], [-6.291, 0.0, -0.334], [-3.145, 0.0, -0.334], [-4.718, 2.724, -0.334], [0.0, 0.0, -0.334], [-1.573, 2.724, -0.334], [-3.145, 5.448, -0.334], [-6.291, -3.632, 0.334], [-1.573, 4.54, 0.334], [-4.718, -0.908, 0.334], [-6.291, 1.816, 0.334], [-1.573, -0.908, 0.334], [-3.145, 1.816, 0.334], [-4.718, 4.54, 0.334], [-6.291, -3.632, 2.3], [-1.573, 4.54, 2.3], [-4.718, -0.908, 2.3], [-6.291, 1.816, 2.3], [-1.573, -0.908, 2.3], [-3.145, 1.816, 2.3], [-4.718, 4.54, 2.3], [-4.718, -2.724, 2.872], [-6.291, 0.0, 2.872], [-3.145, 0.0, 2.872], [-4.718, 2.724, 2.872], [0.0, 0.0, 2.872], [-1.573, 2.724, 2.872], [-3.145, 5.448, 2.872], [-4.719, -2.731, 4.759], [-6.3, -0.007, 4.762], [-3.148, -0.003, 4.761], [-4.716, 2.719, 4.761], [-0.005, -0.003, 4.765], [-1.575, 2.725, 4.766], [-3.143, 5.443, 4.762], [-6.294, -3.632, 5.428], [-1.579, 4.536, 5.446], [-4.724, -0.913, 5.417], [-6.291, 1.81, 5.418], [-1.58, -0.917, 5.427], [-3.143, 1.811, 5.431], [-4.717, 4.537, 5.422], [-4.73, -0.92, 7.366], [-6.289, 1.805, 7.372], [-4.718, 4.534, 7.375], [-6.293, -3.636, 7.388], [-1.589, -0.924, 7.388], [-3.143, 1.803, 7.392], [-1.583, 4.533, 7.422], [-7.869, 2.707, 7.927], [-4.72, 2.723, 7.95], [-3.17, -0.02, 7.958], [-4.71, -2.728, 7.954], [-1.574, 2.707, 7.991], [-6.282, -0.007, 7.966], [-3.167, 5.439, 7.995], [-7.879, 2.683, 9.799], [-4.722, 2.722, 9.828], [-4.674, -2.734, 9.834], [-3.221, -0.053, 9.848], [-6.256, 0.002, 9.863], [-1.561, 2.69, 9.887], [-3.182, 5.434, 9.914], [-6.173, -3.71, 10.521], [-3.231, 1.736, 10.535], [-1.557, 4.596, 10.521], [-1.6, -0.84, 10.534], [-6.295, 1.808, 10.547], [-4.758, -0.973, 10.665], [-4.756, 4.486, 10.686], [-1.573, 2.648, 11.921], [-3.22, 5.885, 12.369], [-6.394, 3.267, 12.442], [-5.425, -2.404, 12.783], [-2.299, 0.31, 12.811], [-7.124, -0.539, 12.867], [-3.48, -1.616, 12.92], [-3.95, 2.186, 12.888], [-0.415, 1.242, 12.944], [-6.024, 1.342, 12.922], [-2.763, 3.927, 13.016], [-4.763, 4.547, 13.422], [-1.686, 7.329, 13.432], [-4.742, -0.134, 13.55], [-1.623, 2.533, 14.173], [-4.355, -2.214, 14.556], [-6.741, 0.543, 14.569], [-2.421, -1.301, 14.614], [-1.262, 0.495, 14.621], [-2.422, 5.054, 14.681], [-5.57, -3.992, 14.648], [-3.624, 3.222, 14.651], [-5.588, 2.322, 14.657], [-6.259, -1.455, 15.114], [-3.297, 1.111, 15.167], [-4.849, 4.543, 15.804], [-1.7, 7.263, 15.803], [-4.453, 2.471, 16.397], [-1.286, 5.214, 16.371], [-4.049, -1.155, 16.356], [-0.921, 1.56, 16.396], [-2.516, 3.388, 16.395], [-5.644, 0.677, 16.368], [-5.243, -2.931, 16.372], [-2.109, -0.223, 16.379], [-3.283, 5.896, 16.971], [-6.428, 3.17, 16.968], [-3.326, 1.089, 17.545], [-6.485, -1.639, 17.496], [-2.943, -0.982, 18.135], [-6.081, -3.709, 18.162], [-4.135, 3.558, 18.16], [-7.268, 0.836, 18.132], [-0.973, -0.063, 18.145], [-4.154, -2.789, 18.141], [-5.312, 1.757, 18.137], [-2.177, 4.47, 18.153], [-1.731, 2.416, 18.688], [-4.907, -0.302, 18.673], [-3.416, 5.76, 19.326], [-6.531, 3.066, 19.334], [-2.993, 3.718, 19.89], [-6.166, 1.014, 19.891], [-2.621, 0.088, 19.879], [-5.745, -2.674, 19.965], [-1.03, 4.646, 19.876], [-4.197, 1.919, 19.91], [-3.806, -1.711, 19.901], [-0.637, 0.997, 19.95]]}}, {"contact_face": "(112)", "contact_strains_percent": [3.4, 2.2], "area_angstrom2": 60.0, "formula": "Al28B28Ga35N63Ni53", "electron_barrier_eV": 2.0, "hole_barrier_eV": 2.19, "interface_energy_J_per_m2": 2.04, "rough_electron_barrier_at_the_opposite_face_eV": 1.16, "k_mesh": [4, 4, 1], "largest_force_eV_per_angstrom": 0.018, "relaxation_settled": true, "thickest_mixed_layer_angstrom": 0.0, "contact_atoms": 81, "contact_atoms_over_3.6_angstrom_from_the_semiconductors": 49, "structure_from_the_learned_potential": {"lattice_angstrom": [[-1.573, 8.172, 0.0], [-6.291, -5.448, 0.0], [3.586, -0.398, 35.416]], "species": ["Ni", "Ni", "Ni", "Ni", "B", "Ni", "B", "Ni", "B", "Ni", "B", "Ni", "Ni", "Ni", "Ni", "Ni", "Ni", "Ni", "B", "B", "B", "B", "N", "N", "N", "N", "N", "N", "N", "Ga", "Ga", "Ga", "Ga", "Ga", "Ga", "Ga", "N", "N", "N", "N", "N", "N", "N", "Al", "Al", "Al", "Al", "Al", "Al", "Al", "N", "N", "N", "N", "N", "N", "N", "Ga", "Ga", "Ga", "Ga", "Ga", "Ga", "Ga", "N", "N", "N", "N", "N", "N", "N", "Al", "Al", "Al", "Al", "Al", "Al", "Al", "N", "N", "N", "N", "N", "N", "N", "Ga", "Ga", "Ga", "Ga", "Ga", "Ga", "Ga", "N", "N", "N", "N", "N", "N", "N", "Al", "Al", "Al", "Al", "Al", "Al", "Al", "N", "N", "N", "N", "N", "N", "N", "Ga", "Ga", "Ga", "Ga", "Ga", "Ga", "Ga", "N", "N", "N", "N", "N", "N", "N", "Al", "Al", "Al", "Al", "Al", "Al", "Al", "N", "N", "N", "N", "N", "N", "N", "Ga", "Ga", "Ga", "Ga", "Ga", "Ga", "Ga", "Ni", "Ni", "Ni", "Ni", "Ni", "Ni", "Ni", "B", "B", "B", "B", "Ni", "Ni", "Ni", "Ni", "B", "B", "B", "Ni", "Ni", "B", "Ni", "Ni", "Ni", "Ni", "Ni", "Ni", "Ni", "Ni", "Ni", "Ni", "B", "B", "B", "B", "Ni", "Ni", "Ni", "Ni", "Ni", "Ni", "Ni", "Ni", "B", "B", "B", "B", "Ni", "Ni", "Ni", "Ni", "Ni", "Ni", "Ni", "Ni", "B", "B", "B", "B"], "cartesian_positions_angstrom": [[-3.431, -1.8, -14.943], [-4.201, 2.285, -14.851], [-0.818, 3.955, -14.358], [-1.723, 8.012, -14.336], [-2.451, 2.538, -13.733], [-5.734, 4.072, -13.751], [-5.984, 1.973, -13.69], [-3.406, 4.498, -13.718], [-5.168, -2.19, -13.721], [-2.626, 0.419, -13.684], [-3.228, 6.633, -13.682], [-5.101, -0.057, -13.353], [-6.638, -3.513, -13.217], [-1.297, 5.968, -13.192], [-3.418, -1.827, -12.618], [-4.242, 2.194, -12.477], [-1.823, 3.535, -12.167], [-6.982, 2.874, -12.163], [-4.991, -3.215, -12.093], [-2.851, 5.388, -12.024], [-3.556, 0.2, -11.972], [-6.374, 0.003, -11.84], [-4.7, -2.754, -10.699], [-3.138, 5.487, -10.593], [-4.699, 2.671, -10.58], [-3.206, 0.019, -10.568], [-7.831, 2.72, -10.457], [-6.287, -0.026, -10.436], [-1.581, 2.774, -10.435], [-4.709, 4.467, -9.959], [-1.555, -0.856, -9.924], [-6.344, -3.644, -9.876], [-4.715, -0.976, -9.848], [-3.143, 1.864, -9.838], [-6.25, 1.855, -9.803], [-1.598, 4.544, -9.746], [-4.716, 4.542, -7.978], [-1.589, -0.903, -7.954], [-4.717, -0.933, -7.926], [-6.284, -3.622, -7.912], [-3.141, 1.809, -7.887], [-6.276, 1.807, -7.872], [-1.582, 4.561, -7.844], [-0.004, 0.0, -7.331], [-4.707, 2.731, -7.31], [-3.144, -0.003, -7.317], [-4.712, -2.745, -7.318], [-3.17, 5.466, -7.315], [-1.569, 2.718, -7.298], [-6.282, 0.001, -7.285], [-4.714, -2.728, -5.441], [-6.284, -0.002, -5.419], [-3.15, -0.003, -5.44], [-4.717, 2.734, -5.433], [-0.006, -0.002, -5.446], [-1.572, 2.724, -5.423], [-3.156, 5.455, -5.438], [-6.29, -3.635, -4.754], [-1.578, 4.543, -4.754], [-4.715, -0.914, -4.748], [-6.292, 1.822, -4.755], [-1.575, -0.904, -4.752], [-3.148, 1.816, -4.753], [-4.718, 4.543, -4.746], [-6.291, -3.632, -2.798], [-1.573, 4.54, -2.798], [-4.718, -0.908, -2.798], [-6.291, 1.816, -2.798], [-1.573, -0.908, -2.798], [-3.145, 1.816, -2.798], [-4.718, 4.54, -2.798], [-4.718, -2.724, -2.226], [-6.291, 0.0, -2.226], [-3.145, 0.0, -2.226], [-4.718, 2.724, -2.226], [0.0, 0.0, -2.226], [-1.573, 2.724, -2.226], [-3.145, 5.448, -2.226], [-4.718, -2.724, -0.334], [-6.291, 0.0, -0.334], [-3.145, 0.0, -0.334], [-4.718, 2.724, -0.334], [0.0, 0.0, -0.334], [-1.573, 2.724, -0.334], [-3.145, 5.448, -0.334], [-6.291, -3.632, 0.334], [-1.573, 4.54, 0.334], [-4.718, -0.908, 0.334], [-6.291, 1.816, 0.334], [-1.573, -0.908, 0.334], [-3.145, 1.816, 0.334], [-4.718, 4.54, 0.334], [-6.291, -3.632, 2.3], [-1.573, 4.54, 2.3], [-4.718, -0.908, 2.3], [-6.291, 1.816, 2.3], [-1.573, -0.908, 2.3], [-3.145, 1.816, 2.3], [-4.718, 4.54, 2.3], [-4.718, -2.724, 2.872], [-6.291, 0.0, 2.872], [-3.145, 0.0, 2.872], [-4.718, 2.724, 2.872], [0.0, 0.0, 2.872], [-1.573, 2.724, 2.872], [-3.145, 5.448, 2.872], [-4.72, -2.726, 4.766], [-6.292, 0.007, 4.772], [-3.144, 0.001, 4.771], [-4.72, 2.724, 4.773], [0.003, 0.0, 4.768], [-1.572, 2.72, 4.774], [-3.151, 5.451, 4.774], [-6.285, -3.637, 5.426], [-1.574, 4.541, 5.413], [-4.719, -0.911, 5.414], [-6.292, 1.824, 5.436], [-1.566, -0.901, 5.423], [-3.15, 1.817, 5.426], [-4.724, 4.539, 5.428], [-4.723, -0.913, 7.376], [-1.575, 4.538, 7.383], [-6.275, -3.641, 7.399], [-4.728, 4.538, 7.404], [-1.56, -0.896, 7.399], [-3.149, 1.81, 7.408], [-6.293, 1.831, 7.423], [-3.154, 5.454, 7.918], [-1.554, 2.714, 7.921], [-6.287, 0.002, 7.929], [-3.155, -0.02, 7.936], [-4.713, 2.73, 7.98], [-4.722, -2.714, 7.975], [-6.29, -5.435, 8.003], [-1.523, 2.7, 9.808], [-3.173, 5.462, 9.809], [-6.311, -0.002, 9.817], [-3.166, -0.063, 9.837], [-4.727, -2.67, 9.884], [-4.701, 2.72, 9.899], [0.001, 0.022, 9.961], [-1.621, 4.532, 10.402], [-3.026, 1.735, 10.433], [-6.298, 1.753, 10.544], [-1.616, -0.943, 10.537], [-4.738, 4.622, 10.575], [-4.766, -0.87, 10.626], [-6.261, -3.537, 10.672], [-4.5, 2.661, 11.938], [-0.186, 0.032, 12.233], [-1.084, 4.161, 12.596], [-2.812, 0.79, 12.835], [-3.532, 4.848, 12.843], [-4.5, -3.777, 12.847], [-5.234, 0.252, 12.86], [-2.656, 2.873, 12.95], [-1.717, -1.183, 12.913], [-6.177, 2.161, 12.973], [-5.478, -1.873, 12.958], [-0.648, 2.067, 13.417], [-1.421, 6.234, 13.485], [-3.581, -1.549, 13.685], [-4.396, 2.472, 14.184], [-3.226, 5.921, 14.575], [-2.42, 1.783, 14.613], [-5.195, -2.947, 14.591], [-1.44, -0.122, 14.616], [-6.957, 3.041, 14.658], [-5.966, 1.104, 14.662], [-2.263, 3.95, 14.715], [-6.157, -1.037, 14.708], [-4.808, 4.62, 15.146], [-3.974, 0.339, 15.206], [-0.646, 2.07, 15.817], [-1.441, 6.138, 15.855], [-3.19, 2.58, 16.43], [-2.397, -1.45, 16.379], [-4.763, -1.93, 16.41], [-5.567, 2.159, 16.417], [-4.954, -4.055, 16.38], [-5.725, 0.018, 16.431], [-2.235, 0.685, 16.396], [-3.032, 4.783, 16.419], [-1.034, 4.084, 17.004], [-0.256, 0.016, 16.979], [-4.768, 4.369, 17.536], [-3.964, 0.294, 17.589], [-5.737, -3.262, 18.168], [-6.535, 0.849, 18.175], [-2.605, 5.848, 18.163], [-1.809, 1.728, 18.194], [-2.777, 3.67, 18.165], [-1.992, -0.408, 18.18], [-6.355, 2.99, 18.172], [-5.548, -1.097, 18.165], [-3.562, -1.767, 18.711], [-4.369, 2.327, 18.729], [-0.994, 3.932, 19.358], [-0.239, -0.13, 19.356], [-3.563, 4.502, 19.884], [-2.72, 0.406, 19.998], [-5.134, -0.03, 19.908], [-5.935, 4.045, 19.939], [-5.31, -2.188, 19.91], [-6.131, 1.884, 19.943], [-2.601, 2.566, 19.929], [-1.786, -1.511, 19.978]]}, "structure_relaxed_in_r2scan": {"lattice_angstrom": [[-1.573, 8.172, 0.0], [-6.291, -5.448, 0.0], [3.576, -0.411, 35.406]], "species": ["Ni", "Ni", "Ni", "Ni", "B", "Ni", "B", "Ni", "B", "Ni", "B", "Ni", "Ni", "Ni", "Ni", "Ni", "Ni", "Ni", "B", "B", "B", "B", "N", "N", "N", "N", "N", "N", "N", "Ga", "Ga", "Ga", "Ga", "Ga", "Ga", "Ga", "N", "N", "N", "N", "N", "N", "N", "Al", "Al", "Al", "Al", "Al", "Al", "Al", "N", "N", "N", "N", "N", "N", "N", "Ga", "Ga", "Ga", "Ga", "Ga", "Ga", "Ga", "N", "N", "N", "N", "N", "N", "N", "Al", "Al", "Al", "Al", "Al", "Al", "Al", "N", "N", "N", "N", "N", "N", "N", "Ga", "Ga", "Ga", "Ga", "Ga", "Ga", "Ga", "N", "N", "N", "N", "N", "N", "N", "Al", "Al", "Al", "Al", "Al", "Al", "Al", "N", "N", "N", "N", "N", "N", "N", "Ga", "Ga", "Ga", "Ga", "Ga", "Ga", "Ga", "N", "N", "N", "N", "N", "N", "N", "Al", "Al", "Al", "Al", "Al", "Al", "Al", "N", "N", "N", "N", "N", "N", "N", "Ga", "Ga", "Ga", "Ga", "Ga", "Ga", "Ga", "Ni", "Ni", "Ni", "Ni", "Ni", "Ni", "Ni", "B", "B", "B", "B", "Ni", "Ni", "Ni", "Ni", "B", "B", "B", "Ni", "Ni", "B", "Ni", "Ni", "Ni", "Ni", "Ni", "Ni", "Ni", "Ni", "Ni", "Ni", "B", "B", "B", "B", "Ni", "Ni", "Ni", "Ni", "Ni", "Ni", "Ni", "Ni", "B", "B", "B", "B", "Ni", "Ni", "Ni", "Ni", "Ni", "Ni", "Ni", "Ni", "B", "B", "B", "B"], "cartesian_positions_angstrom": [[-3.424, -1.81, -14.948], [-4.234, 2.261, -14.835], [-0.848, 3.94, -14.357], [-1.703, 8.011, -14.354], [-2.48, 2.546, -13.777], [-5.736, 4.066, -13.705], [-5.994, 1.97, -13.701], [-3.407, 4.482, -13.72], [-5.161, -2.199, -13.712], [-2.61, 0.423, -13.669], [-3.194, 6.651, -13.65], [-5.091, -0.074, -13.36], [-6.628, -3.501, -13.182], [-1.306, 5.954, -13.177], [-3.371, -1.807, -12.653], [-4.204, 2.162, -12.462], [-1.9, 3.468, -12.167], [-7.08, 2.8, -12.188], [-4.96, -3.174, -12.082], [-2.953, 5.49, -12.074], [-3.545, 0.183, -11.971], [-6.345, 0.076, -11.852], [-4.726, -2.777, -10.646], [-3.144, 5.494, -10.597], [-4.683, 2.671, -10.529], [-3.202, 0.01, -10.551], [-7.823, 2.734, -10.404], [-6.278, -0.018, -10.434], [-1.581, 2.778, -10.4], [-4.706, 4.473, -9.962], [-1.551, -0.856, -9.925], [-6.339, -3.635, -9.861], [-4.716, -0.982, -9.854], [-3.135, 1.85, -9.83], [-6.244, 1.859, -9.805], [-1.6, 4.563, -9.774], [-4.714, 4.542, -7.957], [-1.591, -0.904, -7.938], [-4.718, -0.932, -7.914], [-6.285, -3.62, -7.879], [-3.14, 1.804, -7.864], [-6.275, 1.806, -7.855], [-1.584, 4.566, -7.85], [-0.004, -0.0, -7.338], [-4.707, 2.73, -7.316], [-3.145, -0.006, -7.315], [-4.711, -2.744, -7.316], [-3.168, 5.466, -7.318], [-1.569, 2.724, -7.306], [-6.283, 0.001, -7.293], [-4.712, -2.728, -5.427], [-6.284, -0.005, -5.413], [-3.149, -0.005, -5.426], [-4.716, 2.733, -5.424], [-0.006, -0.004, -5.436], [-1.572, 2.726, -5.417], [-3.152, 5.453, -5.428], [-6.29, -3.636, -4.761], [-1.576, 4.542, -4.757], [-4.715, -0.915, -4.75], [-6.291, 1.82, -4.762], [-1.574, -0.906, -4.756], [-3.147, 1.816, -4.759], [-4.716, 4.541, -4.75], [-6.291, -3.632, -2.798], [-1.573, 4.54, -2.798], [-4.718, -0.908, -2.798], [-6.291, 1.816, -2.798], [-1.573, -0.908, -2.798], [-3.145, 1.816, -2.798], [-4.718, 4.54, -2.798], [-4.718, -2.724, -2.226], [-6.291, 0.0, -2.226], [-3.145, 0.0, -2.226], [-4.718, 2.724, -2.226], [0.0, 0.0, -2.226], [-1.573, 2.724, -2.226], [-3.145, 5.448, -2.226], [-4.718, -2.724, -0.334], [-6.291, 0.0, -0.334], [-3.145, 0.0, -0.334], [-4.718, 2.724, -0.334], [0.0, 0.0, -0.334], [-1.573, 2.724, -0.334], [-3.145, 5.448, -0.334], [-6.291, -3.632, 0.334], [-1.573, 4.54, 0.334], [-4.718, -0.908, 0.334], [-6.291, 1.816, 0.334], [-1.573, -0.908, 0.334], [-3.145, 1.816, 0.334], [-4.718, 4.54, 0.334], [-6.291, -3.632, 2.3], [-1.573, 4.54, 2.3], [-4.718, -0.908, 2.3], [-6.291, 1.816, 2.3], [-1.573, -0.908, 2.3], [-3.145, 1.816, 2.3], [-4.718, 4.54, 2.3], [-4.718, -2.724, 2.872], [-6.291, 0.0, 2.872], [-3.145, 0.0, 2.872], [-4.718, 2.724, 2.872], [0.0, 0.0, 2.872], [-1.573, 2.724, 2.872], [-3.145, 5.448, 2.872], [-4.717, -2.725, 4.757], [-6.29, 0.006, 4.763], [-3.144, 0.001, 4.762], [-4.717, 2.726, 4.764], [0.005, 0.002, 4.759], [-1.57, 2.721, 4.764], [-3.15, 5.449, 4.764], [-6.283, -3.634, 5.433], [-1.574, 4.54, 5.422], [-4.719, -0.912, 5.424], [-6.29, 1.824, 5.439], [-1.566, -0.902, 5.427], [-3.148, 1.816, 5.432], [-4.724, 4.541, 5.439], [-4.723, -0.912, 7.374], [-1.576, 4.539, 7.376], [-6.275, -3.635, 7.389], [-4.728, 4.542, 7.401], [-1.56, -0.898, 7.383], [-3.147, 1.812, 7.394], [-6.289, 1.832, 7.404], [-3.152, 5.455, 7.942], [-1.555, 2.716, 7.942], [-6.289, 0.005, 7.945], [-3.152, -0.018, 7.949], [-4.711, 2.73, 7.995], [-4.723, -2.712, 8.006], [-6.288, -5.434, 8.0], [-1.527, 2.701, 9.814], [-3.168, 5.465, 9.819], [-6.315, 0.008, 9.817], [-3.157, -0.066, 9.831], [-4.733, -2.665, 9.907], [-4.695, 2.721, 9.888], [0.005, 0.023, 9.92], [-1.618, 4.536, 10.46], [-3.023, 1.726, 10.47], [-6.306, 1.768, 10.552], [-1.603, -0.934, 10.562], [-4.737, 4.621, 10.606], [-4.764, -0.848, 10.665], [-6.272, -3.551, 10.702], [-4.515, 2.647, 11.94], [-0.194, 0.026, 12.294], [-1.082, 4.149, 12.634], [-2.806, 0.818, 12.841], [-3.545, 4.841, 12.843], [-4.49, -3.761, 12.866], [-5.215, 0.22, 12.863], [-2.657, 2.883, 12.98], [-1.707, -1.204, 12.922], [-6.182, 2.132, 12.997], [-5.467, -1.885, 12.992], [-0.643, 2.065, 13.429], [-1.418, 6.231, 13.503], [-3.562, -1.548, 13.702], [-4.403, 2.455, 14.176], [-3.223, 5.914, 14.573], [-2.417, 1.789, 14.634], [-5.201, -2.957, 14.613], [-1.457, -0.126, 14.625], [-6.957, 3.045, 14.663], [-5.971, 1.095, 14.664], [-2.275, 3.956, 14.73], [-6.157, -1.036, 14.726], [-4.807, 4.611, 15.156], [-3.979, 0.342, 15.222], [-0.654, 2.057, 15.82], [-1.46, 6.126, 15.851], [-3.192, 2.58, 16.428], [-2.401, -1.456, 16.375], [-4.775, -1.943, 16.415], [-5.574, 2.148, 16.42], [-4.97, -4.069, 16.39], [-5.74, 0.008, 16.439], [-2.233, 0.68, 16.414], [-3.034, 4.775, 16.434], [-1.039, 4.075, 17.019], [-0.266, 0.003, 16.984], [-4.772, 4.358, 17.537], [-3.982, 0.276, 17.592], [-5.747, -3.274, 18.166], [-6.547, 0.834, 18.17], [-2.624, 5.831, 18.172], [-1.83, 1.708, 18.202], [-2.79, 3.655, 18.173], [-2.01, -0.416, 18.176], [-6.359, 2.98, 18.172], [-5.556, -1.116, 18.183], [-3.567, -1.783, 18.71], [-4.383, 2.314, 18.723], [-1.015, 3.898, 19.37], [-0.253, -0.152, 19.355], [-3.574, 4.487, 19.902], [-2.74, 0.377, 20.001], [-5.154, -0.042, 19.92], [-5.946, 4.026, 19.939], [-5.334, -2.208, 19.907], [-6.142, 1.882, 19.923], [-2.614, 2.556, 19.936], [-1.796, -1.529, 19.994]]}}, {"contact_face": "(110)", "contact_strains_percent": [3.4, -1.3], "area_angstrom2": 60.0, "formula": "Al28B29Ga35N63Ni60", "electron_barrier_eV": 2.28, "hole_barrier_eV": 1.9, "interface_energy_J_per_m2": 2.07, "rough_electron_barrier_at_the_opposite_face_eV": 0.83, "k_mesh": [4, 4, 1], "largest_force_eV_per_angstrom": 0.04, "relaxation_settled": true, "thickest_mixed_layer_angstrom": 0.0, "contact_atoms": 89, "contact_atoms_over_3.6_angstrom_from_the_semiconductors": 60, "structure_from_the_learned_potential": {"lattice_angstrom": [[-1.573, 8.172, 0.0], [-6.291, -5.448, 0.0], [0.57, 1.06, 36.57]], "species": ["Ni", "Ni", "Ni", "Ni", "Ni", "Ni", "Ni", "Ni", "Ni", "Ni", "Ni", "Ni", "Ni", "Ni", "Ni", "Ni", "B", "B", "B", "B", "B", "N", "N", "N", "N", "N", "N", "N", "Ga", "Ga", "Ga", "Ga", "Ga", "Ga", "Ga", "N", "N", "N", "N", "N", "N", "N", "Al", "Al", "Al", "Al", "Al", "Al", "Al", "N", "N", "N", "N", "N", "N", "N", "Ga", "Ga", "Ga", "Ga", "Ga", "Ga", "Ga", "N", "N", "N", "N", "N", "N", "N", "Al", "Al", "Al", "Al", "Al", "Al", "Al", "N", "N", "N", "N", "N", "N", "N", "Ga", "Ga", "Ga", "Ga", "Ga", "Ga", "Ga", "N", "N", "N", "N", "N", "N", "N", "Al", "Al", "Al", "Al", "Al", "Al", "Al", "N", "N", "N", "N", "N", "N", "N", "Ga", "Ga", "Ga", "Ga", "Ga", "Ga", "Ga", "N", "N", "N", "N", "N", "N", "N", "Al", "Al", "Al", "Al", "Al", "Al", "Al", "N", "N", "N", "N", "N", "N", "N", "Ga", "Ga", "Ga", "Ga", "Ga", "Ga", "Ga", "Ni", "Ni", "Ni", "Ni", "Ni", "Ni", "Ni", "Ni", "Ni", "Ni", "Ni", "Ni", "B", "B", "B", "B", "B", "B", "B", "B", "Ni", "Ni", "Ni", "Ni", "Ni", "Ni", "Ni", "Ni", "Ni", "Ni", "Ni", "Ni", "Ni", "Ni", "Ni", "Ni", "B", "B", "B", "B", "B", "B", "B", "B", "Ni", "Ni", "Ni", "Ni", "Ni", "Ni", "Ni", "Ni", "Ni", "Ni", "Ni", "Ni", "Ni", "Ni", "Ni", "Ni", "B", "B", "B", "B", "B", "B", "B", "B"], "cartesian_positions_angstrom": [[-4.32, 4.763, -14.8], [-6.683, -2.03, -14.782], [-7.466, 2.069, -14.699], [-3.535, 0.666, -14.693], [-5.844, 0.228, -13.685], [-5.158, 2.498, -13.657], [-1.953, -1.178, -13.606], [-1.184, 1.192, -13.599], [-5.139, -3.85, -13.604], [-4.288, -1.591, -13.602], [-1.873, 5.201, -13.563], [-2.835, 2.979, -13.544], [-4.367, 4.742, -12.53], [-6.611, -2.013, -12.507], [-7.659, 1.888, -12.324], [-3.358, 0.857, -12.31], [-4.688, -2.732, -12.007], [-2.778, 5.89, -11.986], [-1.925, 2.275, -11.97], [-6.661, 0.103, -11.942], [-4.348, 2.686, -11.912], [-3.149, 5.477, -10.61], [-1.562, 2.688, -10.588], [-4.724, -2.716, -10.54], [-7.837, 2.677, -10.536], [-3.177, 0.038, -10.524], [-6.345, -0.006, -10.52], [-4.655, 2.734, -10.479], [-6.279, -3.711, -9.908], [-4.706, -0.873, -9.893], [-1.595, -0.825, -9.888], [-6.295, 1.838, -9.846], [-4.717, 4.565, -9.844], [-1.615, 4.504, -9.845], [-3.138, 1.761, -9.745], [-6.292, -3.634, -7.945], [-4.729, -0.91, -7.932], [-1.585, 4.528, -7.925], [-4.712, 4.548, -7.923], [-1.581, -0.912, -7.919], [-6.271, 1.816, -7.903], [-3.136, 1.823, -7.843], [-0.003, -0.004, -7.326], [-4.729, -2.72, -7.325], [-6.288, -0.001, -7.317], [-3.151, -0.016, -7.3], [-3.146, 5.46, -7.306], [-4.718, 2.731, -7.286], [-1.556, 2.718, -7.29], [-4.72, -2.724, -5.448], [-6.295, -0.001, -5.443], [-3.15, -0.004, -5.428], [-4.721, 2.731, -5.422], [-0.002, 0.001, -5.446], [-1.566, 2.726, -5.425], [-3.145, 5.448, -5.436], [-6.286, -3.635, -4.748], [-1.572, 4.542, -4.746], [-4.723, -0.91, -4.75], [-6.295, 1.817, -4.751], [-1.572, -0.906, -4.75], [-3.145, 1.816, -4.749], [-4.72, 4.547, -4.747], [-6.291, -3.632, -2.798], [-1.573, 4.54, -2.798], [-4.718, -0.908, -2.798], [-6.291, 1.816, -2.798], [-1.573, -0.908, -2.798], [-3.145, 1.816, -2.798], [-4.718, 4.54, -2.798], [-4.718, -2.724, -2.226], [-6.291, 0.0, -2.226], [-3.145, 0.0, -2.226], [-4.718, 2.724, -2.226], [0.0, 0.0, -2.226], [-1.573, 2.724, -2.226], [-3.145, 5.448, -2.226], [-4.718, -2.724, -0.334], [-6.291, 0.0, -0.334], [-3.145, 0.0, -0.334], [-4.718, 2.724, -0.334], [0.0, 0.0, -0.334], [-1.573, 2.724, -0.334], [-3.145, 5.448, -0.334], [-6.291, -3.632, 0.334], [-1.573, 4.54, 0.334], [-4.718, -0.908, 0.334], [-6.291, 1.816, 0.334], [-1.573, -0.908, 0.334], [-3.145, 1.816, 0.334], [-4.718, 4.54, 0.334], [-6.291, -3.632, 2.3], [-1.573, 4.54, 2.3], [-4.718, -0.908, 2.3], [-6.291, 1.816, 2.3], [-1.573, -0.908, 2.3], [-3.145, 1.816, 2.3], [-4.718, 4.54, 2.3], [-4.718, -2.724, 2.872], [-6.291, 0.0, 2.872], [-3.145, 0.0, 2.872], [-4.718, 2.724, 2.872], [0.0, 0.0, 2.872], [-1.573, 2.724, 2.872], [-3.145, 5.448, 2.872], [-4.722, -2.723, 4.769], [-6.292, 0.003, 4.769], [-3.144, -0.002, 4.771], [-4.721, 2.727, 4.768], [-0.0, 0.0, 4.764], [-1.573, 2.727, 4.769], [-3.145, 5.45, 4.77], [-6.292, -3.636, 5.427], [-1.572, 4.543, 5.43], [-4.721, -0.907, 5.427], [-6.295, 1.82, 5.429], [-1.566, -0.906, 5.43], [-3.147, 1.818, 5.42], [-4.72, 4.544, 5.425], [-3.144, 1.819, 7.388], [-4.721, -0.906, 7.397], [-4.721, 4.544, 7.395], [-6.294, -3.642, 7.395], [-6.297, 1.824, 7.398], [-1.556, -0.906, 7.402], [-1.573, 4.546, 7.404], [-3.136, -0.002, 7.933], [-1.568, 2.724, 7.944], [-4.723, 2.725, 7.945], [-4.73, -2.728, 7.955], [-3.152, 5.453, 7.96], [-6.29, 0.015, 7.966], [-7.855, 2.729, 8.0], [-3.116, -0.01, 9.825], [-4.756, -2.734, 9.851], [-4.716, 2.717, 9.842], [-1.569, 2.735, 9.848], [-6.288, 0.027, 9.873], [-3.177, 5.45, 9.874], [-7.838, 2.731, 9.934], [-3.138, 1.806, 10.484], [-4.689, -0.911, 10.488], [-1.591, 4.561, 10.522], [-4.754, 4.517, 10.557], [-1.587, -0.891, 10.584], [-6.301, -3.592, 10.642], [-6.25, 1.8, 10.671], [-0.215, 0.117, 12.528], [-1.776, 1.984, 12.617], [-2.581, 5.997, 12.654], [-4.192, 1.506, 12.682], [-5.722, 3.383, 12.674], [-3.355, -2.517, 12.718], [-0.948, 4.246, 12.783], [-4.983, -0.755, 12.812], [-2.554, -0.297, 13.572], [-6.496, 1.088, 13.581], [-5.754, -3.037, 13.581], [-3.364, 3.787, 13.605], [-0.991, 1.018, 14.225], [-2.177, 7.201, 14.241], [-4.935, 2.46, 14.3], [-5.331, 4.5, 14.309], [-1.422, 3.067, 14.316], [-1.794, 5.171, 14.33], [-4.517, 0.41, 14.353], [-4.148, -1.659, 14.364], [-6.914, 3.108, 14.866], [-2.96, 1.739, 14.876], [-3.744, 5.843, 14.898], [-6.115, -0.973, 14.939], [-4.554, -2.794, 16.04], [-1.389, -0.072, 16.007], [-5.33, 1.302, 16.034], [-2.179, 4.016, 16.036], [-3.743, -0.517, 16.051], [-0.614, 2.192, 16.021], [-4.538, 3.573, 16.026], [-1.391, 6.291, 16.024], [-3.751, 5.836, 17.222], [-6.904, 3.112, 17.2], [-2.961, 1.749, 17.209], [-6.112, -0.977, 17.249], [-4.147, -1.664, 17.778], [-1.004, 1.059, 17.769], [-4.931, 2.436, 17.764], [-1.786, 5.157, 17.773], [-5.325, 4.471, 17.769], [-2.186, 7.207, 17.768], [-4.546, 0.393, 17.775], [-1.391, 3.098, 17.774], [-5.721, -3.028, 18.34], [-2.57, -0.292, 18.337], [-6.51, 1.077, 18.33], [-3.354, 3.791, 18.332], [-5.726, 3.332, 19.497], [-2.565, 6.062, 19.51], [-4.927, -0.749, 19.511], [-1.782, 1.972, 19.525], [-3.361, -2.57, 19.508], [-0.217, 0.159, 19.523], [-4.138, 1.524, 19.501], [-1.007, 4.24, 19.52], [-3.347, 3.764, 20.671], [-6.512, 1.087, 20.665], [-2.564, -0.285, 20.678], [-5.724, -3.028, 20.68], [-5.347, 4.474, 21.224], [-2.163, 7.193, 21.27], [-4.511, 0.369, 21.218], [-1.41, 3.11, 21.278], [-4.932, 2.436, 21.211], [-1.786, 5.148, 21.261], [-4.147, -1.659, 21.257], [-1.001, 1.068, 21.277]]}, "structure_relaxed_in_r2scan": {"lattice_angstrom": [[-1.573, 8.172, 0.0], [-6.291, -5.448, 0.0], [0.552, 1.066, 36.54]], "species": ["Ni", "Ni", "Ni", "Ni", "Ni", "Ni", "Ni", "Ni", "Ni", "Ni", "Ni", "Ni", "Ni", "Ni", "Ni", "Ni", "B", "B", "B", "B", "B", "N", "N", "N", "N", "N", "N", "N", "Ga", "Ga", "Ga", "Ga", "Ga", "Ga", "Ga", "N", "N", "N", "N", "N", "N", "N", "Al", "Al", "Al", "Al", "Al", "Al", "Al", "N", "N", "N", "N", "N", "N", "N", "Ga", "Ga", "Ga", "Ga", "Ga", "Ga", "Ga", "N", "N", "N", "N", "N", "N", "N", "Al", "Al", "Al", "Al", "Al", "Al", "Al", "N", "N", "N", "N", "N", "N", "N", "Ga", "Ga", "Ga", "Ga", "Ga", "Ga", "Ga", "N", "N", "N", "N", "N", "N", "N", "Al", "Al", "Al", "Al", "Al", "Al", "Al", "N", "N", "N", "N", "N", "N", "N", "Ga", "Ga", "Ga", "Ga", "Ga", "Ga", "Ga", "N", "N", "N", "N", "N", "N", "N", "Al", "Al", "Al", "Al", "Al", "Al", "Al", "N", "N", "N", "N", "N", "N", "N", "Ga", "Ga", "Ga", "Ga", "Ga", "Ga", "Ga", "Ni", "Ni", "Ni", "Ni", "Ni", "Ni", "Ni", "Ni", "Ni", "Ni", "Ni", "Ni", "B", "B", "B", "B", "B", "B", "B", "B", "Ni", "Ni", "Ni", "Ni", "Ni", "Ni", "Ni", "Ni", "Ni", "Ni", "Ni", "Ni", "Ni", "Ni", "Ni", "Ni", "B", "B", "B", "B", "B", "B", "B", "B", "Ni", "Ni", "Ni", "Ni", "Ni", "Ni", "Ni", "Ni", "Ni", "Ni", "Ni", "Ni", "Ni", "Ni", "Ni", "Ni", "B", "B", "B", "B", "B", "B", "B", "B"], "cartesian_positions_angstrom": [[-4.299, 4.766, -14.817], [-6.675, -2.043, -14.812], [-7.461, 2.057, -14.688], [-3.508, 0.666, -14.687], [-5.836, 0.233, -13.679], [-5.124, 2.494, -13.666], [-1.966, -1.184, -13.596], [-1.151, 1.183, -13.582], [-5.113, -3.859, -13.634], [-4.285, -1.59, -13.632], [-1.88, 5.209, -13.554], [-2.798, 2.966, -13.545], [-4.404, 4.712, -12.578], [-6.573, -1.993, -12.582], [-7.674, 1.873, -12.331], [-3.32, 0.864, -12.325], [-4.698, -2.726, -12.03], [-2.836, 5.866, -11.98], [-1.854, 2.308, -11.958], [-6.664, 0.071, -11.954], [-4.35, 2.667, -11.919], [-3.121, 5.505, -10.555], [-1.593, 2.663, -10.523], [-4.725, -2.715, -10.55], [-7.833, 2.673, -10.491], [-3.179, 0.055, -10.482], [-6.348, -0.014, -10.515], [-4.657, 2.733, -10.477], [-6.278, -3.707, -9.916], [-4.709, -0.874, -9.915], [-1.594, -0.815, -9.883], [-6.29, 1.83, -9.856], [-4.707, 4.573, -9.88], [-1.608, 4.498, -9.847], [-3.149, 1.77, -9.728], [-6.289, -3.632, -7.93], [-4.731, -0.911, -7.926], [-1.582, 4.529, -7.908], [-4.714, 4.549, -7.928], [-1.583, -0.907, -7.893], [-6.269, 1.814, -7.891], [-3.141, 1.826, -7.813], [-0.0, -0.003, -7.335], [-4.726, -2.719, -7.335], [-6.287, -0.002, -7.322], [-3.155, -0.015, -7.305], [-3.148, 5.46, -7.316], [-4.72, 2.736, -7.29], [-1.554, 2.719, -7.293], [-4.717, -2.724, -5.441], [-6.293, -0.001, -5.432], [-3.152, -0.005, -5.418], [-4.721, 2.733, -5.412], [0.0, 0.0, -5.438], [-1.563, 2.724, -5.413], [-3.144, 5.446, -5.43], [-6.283, -3.636, -4.754], [-1.572, 4.541, -4.751], [-4.723, -0.911, -4.754], [-6.294, 1.816, -4.756], [-1.572, -0.907, -4.757], [-3.145, 1.816, -4.755], [-4.719, 4.548, -4.75], [-6.291, -3.632, -2.798], [-1.573, 4.54, -2.798], [-4.718, -0.908, -2.798], [-6.291, 1.816, -2.798], [-1.573, -0.908, -2.798], [-3.145, 1.816, -2.798], [-4.718, 4.54, -2.798], [-4.718, -2.724, -2.226], [-6.291, 0.0, -2.226], [-3.145, 0.0, -2.226], [-4.718, 2.724, -2.226], [0.0, 0.0, -2.226], [-1.573, 2.724, -2.226], [-3.145, 5.448, -2.226], [-4.718, -2.724, -0.334], [-6.291, 0.0, -0.334], [-3.145, 0.0, -0.334], [-4.718, 2.724, -0.334], [0.0, 0.0, -0.334], [-1.573, 2.724, -0.334], [-3.145, 5.448, -0.334], [-6.291, -3.632, 0.334], [-1.573, 4.54, 0.334], [-4.718, -0.908, 0.334], [-6.291, 1.816, 0.334], [-1.573, -0.908, 0.334], [-3.145, 1.816, 0.334], [-4.718, 4.54, 0.334], [-6.291, -3.632, 2.3], [-1.573, 4.54, 2.3], [-4.718, -0.908, 2.3], [-6.291, 1.816, 2.3], [-1.573, -0.908, 2.3], [-3.145, 1.816, 2.3], [-4.718, 4.54, 2.3], [-4.718, -2.724, 2.872], [-6.291, 0.0, 2.872], [-3.145, 0.0, 2.872], [-4.718, 2.724, 2.872], [0.0, 0.0, 2.872], [-1.573, 2.724, 2.872], [-3.145, 5.448, 2.872], [-4.72, -2.725, 4.76], [-6.291, 0.002, 4.761], [-3.142, -0.002, 4.762], [-4.72, 2.724, 4.76], [0.001, -0.0, 4.755], [-1.57, 2.725, 4.76], [-3.144, 5.448, 4.761], [-6.291, -3.638, 5.432], [-1.572, 4.541, 5.434], [-4.72, -0.908, 5.43], [-6.295, 1.819, 5.433], [-1.564, -0.907, 5.433], [-3.145, 1.818, 5.426], [-4.718, 4.541, 5.43], [-3.145, 1.818, 7.379], [-4.72, -0.908, 7.384], [-4.719, 4.542, 7.385], [-6.294, -3.642, 7.387], [-6.296, 1.823, 7.388], [-1.556, -0.907, 7.39], [-1.572, 4.543, 7.393], [-3.135, -0.003, 7.945], [-1.567, 2.721, 7.962], [-4.723, 2.722, 7.96], [-4.727, -2.73, 7.965], [-3.149, 5.453, 7.969], [-6.289, 0.013, 7.974], [-7.855, 2.727, 8.014], [-3.118, -0.007, 9.816], [-4.745, -2.737, 9.845], [-4.716, 2.712, 9.843], [-1.561, 2.736, 9.849], [-6.286, 0.03, 9.861], [-3.172, 5.451, 9.864], [-7.842, 2.73, 9.93], [-3.132, 1.807, 10.515], [-4.688, -0.91, 10.499], [-1.586, 4.566, 10.534], [-4.742, 4.512, 10.565], [-1.594, -0.89, 10.606], [-6.291, -3.591, 10.665], [-6.255, 1.798, 10.689], [-0.218, 0.127, 12.55], [-1.774, 1.981, 12.632], [-2.591, 6.013, 12.657], [-4.185, 1.508, 12.688], [-5.719, 3.365, 12.663], [-3.364, -2.534, 12.71], [-0.976, 4.253, 12.787], [-4.977, -0.763, 12.806], [-2.556, -0.301, 13.543], [-6.496, 1.084, 13.547], [-5.766, -3.033, 13.546], [-3.366, 3.786, 13.601], [-0.995, 1.026, 14.25], [-2.179, 7.198, 14.259], [-4.938, 2.445, 14.313], [-5.331, 4.488, 14.31], [-1.415, 3.063, 14.334], [-1.8, 5.184, 14.338], [-4.527, 0.41, 14.355], [-4.147, -1.667, 14.367], [-6.904, 3.113, 14.864], [-2.966, 1.732, 14.875], [-3.756, 5.842, 14.896], [-6.119, -0.974, 14.923], [-4.558, -2.8, 16.019], [-1.393, -0.075, 15.993], [-5.333, 1.294, 16.023], [-2.187, 4.015, 16.02], [-3.741, -0.518, 16.031], [-0.613, 2.195, 16.01], [-4.541, 3.571, 16.014], [-1.391, 6.297, 16.011], [-3.751, 5.833, 17.206], [-6.907, 3.108, 17.192], [-2.964, 1.749, 17.198], [-6.116, -0.979, 17.222], [-4.15, -1.665, 17.751], [-1.005, 1.056, 17.75], [-4.932, 2.438, 17.75], [-1.786, 5.157, 17.753], [-5.326, 4.473, 17.753], [-2.183, 7.202, 17.754], [-4.543, 0.385, 17.758], [-1.396, 3.104, 17.759], [-5.728, -3.029, 18.307], [-2.572, -0.295, 18.304], [-6.509, 1.072, 18.307], [-3.357, 3.792, 18.31], [-5.731, 3.332, 19.471], [-2.567, 6.062, 19.486], [-4.934, -0.749, 19.479], [-1.782, 1.973, 19.496], [-3.362, -2.567, 19.476], [-0.222, 0.158, 19.497], [-4.139, 1.526, 19.473], [-1.012, 4.242, 19.493], [-3.352, 3.761, 20.65], [-6.516, 1.092, 20.647], [-2.572, -0.272, 20.643], [-5.722, -3.042, 20.647], [-5.345, 4.471, 21.174], [-2.17, 7.203, 21.232], [-4.519, 0.379, 21.172], [-1.408, 3.099, 21.238], [-4.935, 2.434, 21.172], [-1.79, 5.153, 21.225], [-4.146, -1.658, 21.195], [-1.001, 1.069, 21.243]]}}, {"contact_face": "(211)", "contact_strains_percent": [3.4, -5.1], "area_angstrom2": 51.4, "formula": "Al24B29Ga30N54Ni56", "electron_barrier_eV": 2.46, "hole_barrier_eV": 1.73, "interface_energy_J_per_m2": 1.97, "rough_electron_barrier_at_the_opposite_face_eV": 1.52, "k_mesh": [4, 4, 1], "largest_force_eV_per_angstrom": 0.101, "relaxation_settled": true, "thickest_mixed_layer_angstrom": 0.0, "contact_atoms": 85, "contact_atoms_over_3.6_angstrom_from_the_semiconductors": 60, "structure_from_the_learned_potential": {"lattice_angstrom": [[-3.145, -5.448, 0.0], [6.291, -5.448, 0.0], [-2.573, -1.635, 37.563]], "species": ["B", "B", "Ni", "Ni", "Ni", "Ni", "Ni", "Ni", "Ni", "Ni", "B", "B", "B", "B", "Ni", "Ni", "Ni", "Ni", "Ni", "Ni", "Ni", "Ni", "B", "B", "B", "N", "N", "N", "N", "N", "N", "Ga", "Ga", "Ga", "Ga", "Ga", "Ga", "N", "N", "N", "N", "N", "N", "Al", "Al", "Al", "Al", "Al", "Al", "N", "N", "N", "N", "N", "N", "Ga", "Ga", "Ga", "Ga", "Ga", "Ga", "N", "N", "N", "N", "N", "N", "Al", "Al", "Al", "Al", "Al", "Al", "N", "N", "N", "N", "N", "N", "Ga", "Ga", "Ga", "Ga", "Ga", "Ga", "N", "N", "N", "N", "N", "N", "Al", "Al", "Al", "Al", "Al", "Al", "N", "N", "N", "N", "N", "N", "Ga", "Ga", "Ga", "Ga", "Ga", "Ga", "N", "N", "N", "N", "N", "N", "Al", "Al", "Al", "Al", "Al", "Al", "N", "N", "N", "N", "N", "N", "Ga", "Ga", "Ga", "Ga", "Ga", "Ga", "Ni", "B", "B", "Ni", "Ni", "Ni", "Ni", "Ni", "Ni", "Ni", "B", "B", "B", "B", "Ni", "Ni", "Ni", "Ni", "Ni", "Ni", "Ni", "Ni", "B", "B", "B", "B", "Ni", "Ni", "Ni", "Ni", "Ni", "Ni", "Ni", "Ni", "B", "B", "B", "B", "Ni", "Ni", "Ni", "Ni", "Ni", "Ni", "Ni", "Ni", "B", "B", "B", "B", "Ni", "Ni", "Ni", "Ni", "Ni", "Ni", "Ni", "Ni", "B", "B"], "cartesian_positions_angstrom": [[1.193, -7.051, -15.314], [-1.94, -4.33, -15.279], [0.982, -2.43, -15.11], [4.123, -5.163, -15.07], [2.604, -8.622, -14.832], [-0.496, -5.927, -14.804], [4.78, -7.782, -14.735], [1.669, -5.027, -14.648], [0.026, -0.39, -14.481], [3.184, -3.072, -14.468], [-0.14, -3.924, -14.234], [2.999, -6.628, -14.196], [1.507, -3.432, -13.352], [4.673, -6.192, -13.254], [-1.846, -4.355, -13.224], [1.266, -6.986, -13.205], [1.978, -9.715, -12.936], [-1.379, -6.852, -12.88], [-0.421, -2.396, -12.551], [3.487, -7.722, -12.541], [2.944, -5.203, -12.521], [0.398, -4.883, -12.42], [0.106, -0.263, -12.102], [1.659, -8.217, -11.771], [1.371, -2.972, -11.735], [4.72, -8.132, -10.678], [0.025, -0.054, -10.622], [3.139, -5.431, -10.568], [0.003, -5.426, -10.549], [1.532, -8.17, -10.368], [1.582, -2.773, -10.351], [3.214, -9.107, -9.92], [4.682, -6.362, -9.919], [-1.52, -6.342, -9.861], [1.568, -6.274, -9.854], [-0.105, -3.656, -9.823], [3.147, -3.719, -9.757], [3.16, -9.09, -7.958], [4.72, -6.354, -7.941], [-1.569, -6.354, -7.912], [1.576, -6.348, -7.892], [-0.02, -3.628, -7.884], [3.147, -3.641, -7.846], [1.586, -8.17, -7.326], [6.29, -5.451, -7.33], [4.71, -8.163, -7.316], [1.563, -2.721, -7.308], [0.0, -5.448, -7.3], [3.152, -5.461, -7.293], [1.579, -8.172, -5.441], [-0.002, -5.448, -5.423], [-1.579, -2.72, -5.436], [3.148, -5.453, -5.418], [1.568, -2.721, -5.429], [-0.003, 0.002, -5.446], [3.147, -3.629, -4.758], [-1.577, -6.354, -4.752], [3.144, -9.08, -4.753], [1.573, -6.359, -4.751], [-0.004, -3.63, -4.753], [4.721, -6.355, -4.749], [3.145, -3.632, -2.798], [-1.573, -6.356, -2.798], [3.145, -9.08, -2.798], [1.573, -6.356, -2.798], [0.0, -3.632, -2.798], [4.718, -6.356, -2.798], [1.573, -8.172, -2.226], [0.0, -5.448, -2.226], [-1.573, -2.724, -2.226], [3.145, -5.448, -2.226], [1.573, -2.724, -2.226], [0.0, 0.0, -2.226], [1.573, -8.172, -0.334], [0.0, -5.448, -0.334], [-1.573, -2.724, -0.334], [3.145, -5.448, -0.334], [1.573, -2.724, -0.334], [0.0, 0.0, -0.334], [3.145, -3.632, 0.334], [-1.573, -6.356, 0.334], [3.145, -9.08, 0.334], [1.573, -6.356, 0.334], [0.0, -3.632, 0.334], [4.718, -6.356, 0.334], [3.145, -3.632, 2.3], [-1.573, -6.356, 2.3], [3.145, -9.08, 2.3], [1.573, -6.356, 2.3], [0.0, -3.632, 2.3], [4.718, -6.356, 2.3], [1.573, -8.172, 2.872], [0.0, -5.448, 2.872], [-1.573, -2.724, 2.872], [3.145, -5.448, 2.872], [1.573, -2.724, 2.872], [0.0, 0.0, 2.872], [1.574, -8.173, 4.768], [-0.004, -5.448, 4.769], [-1.573, -2.722, 4.771], [3.146, -5.447, 4.771], [1.57, -2.722, 4.768], [-0.0, 0.001, 4.766], [3.144, -3.627, 5.424], [-1.578, -6.355, 5.432], [3.147, -9.082, 5.429], [1.569, -6.356, 5.422], [-0.0, -3.631, 5.431], [4.722, -6.353, 5.43], [1.567, -6.357, 7.387], [3.147, -3.625, 7.389], [0.0, -3.632, 7.399], [3.152, -9.086, 7.397], [-1.582, -6.357, 7.401], [4.728, -6.347, 7.402], [3.141, -5.445, 7.931], [1.583, -8.174, 7.952], [4.717, -8.167, 7.958], [-0.011, -5.452, 7.96], [1.573, -2.722, 7.967], [-3.137, -5.443, 7.994], [3.124, -5.447, 9.824], [1.602, -8.177, 9.847], [-0.034, -5.457, 9.853], [4.714, -8.143, 9.855], [1.578, -2.734, 9.874], [-3.131, -5.434, 9.934], [3.177, -3.652, 10.504], [4.691, -6.335, 10.52], [1.55, -6.357, 10.518], [-0.022, -3.63, 10.527], [3.16, -9.042, 10.629], [-1.553, -6.393, 10.659], [-0.043, -0.223, 12.528], [0.214, -4.656, 12.684], [3.304, -7.365, 12.677], [3.11, -2.866, 12.756], [3.754, -5.39, 12.769], [-1.609, -3.572, 12.76], [0.615, -2.682, 12.822], [1.543, -6.273, 12.9], [2.235, -8.934, 13.194], [-0.938, -6.179, 13.196], [5.042, -7.064, 13.275], [1.928, -4.327, 13.329], [0.49, -1.122, 14.304], [3.704, -3.882, 14.374], [3.428, -7.427, 14.646], [0.29, -4.709, 14.667], [5.036, -5.48, 14.837], [-2.241, -4.575, 14.847], [1.859, -2.711, 14.889], [0.901, -7.319, 14.91], [-0.651, -2.61, 15.166], [2.51, -5.333, 15.187], [2.279, -8.945, 15.361], [-0.874, -6.202, 15.377], [0.862, -5.768, 16.403], [4.002, -8.491, 16.38], [0.613, -1.144, 16.523], [3.766, -3.87, 16.537], [-0.946, -4.642, 16.851], [2.22, -7.372, 16.867], [1.208, -3.746, 16.876], [4.364, -6.459, 16.859], [-0.338, -7.245, 17.187], [2.816, -9.971, 17.176], [-0.555, -2.637, 17.33], [2.595, -5.363, 17.342], [1.14, -2.189, 18.338], [4.297, -4.914, 18.345], [4.079, -8.484, 18.512], [0.933, -5.764, 18.524], [5.678, -6.537, 18.822], [2.535, -3.81, 18.822], [-1.615, -5.631, 18.853], [1.53, -8.355, 18.857], [-0.02, -3.688, 19.158], [3.131, -6.41, 19.159], [2.909, -9.978, 19.322], [-0.235, -7.254, 19.331], [-1.676, -4.085, 20.322], [1.475, -6.807, 20.341], [4.395, -4.92, 20.485], [1.249, -2.196, 20.48], [2.852, -8.428, 20.81], [-0.301, -5.72, 20.824], [4.998, -7.521, 20.827], [1.842, -4.803, 20.805], [-2.847, -5.569, 21.14], [0.296, -8.285, 21.148], [3.222, -6.422, 21.308], [0.085, -3.706, 21.3]]}, "structure_relaxed_in_r2scan": {"lattice_angstrom": [[-3.145, -5.448, 0.0], [6.291, -5.448, 0.0], [-2.575, -1.629, 37.55]], "species": ["B", "B", "Ni", "Ni", "Ni", "Ni", "Ni", "Ni", "Ni", "Ni", "B", "B", "B", "B", "Ni", "Ni", "Ni", "Ni", "Ni", "Ni", "Ni", "Ni", "B", "B", "B", "N", "N", "N", "N", "N", "N", "Ga", "Ga", "Ga", "Ga", "Ga", "Ga", "N", "N", "N", "N", "N", "N", "Al", "Al", "Al", "Al", "Al", "Al", "N", "N", "N", "N", "N", "N", "Ga", "Ga", "Ga", "Ga", "Ga", "Ga", "N", "N", "N", "N", "N", "N", "Al", "Al", "Al", "Al", "Al", "Al", "N", "N", "N", "N", "N", "N", "Ga", "Ga", "Ga", "Ga", "Ga", "Ga", "N", "N", "N", "N", "N", "N", "Al", "Al", "Al", "Al", "Al", "Al", "N", "N", "N", "N", "N", "N", "Ga", "Ga", "Ga", "Ga", "Ga", "Ga", "N", "N", "N", "N", "N", "N", "Al", "Al", "Al", "Al", "Al", "Al", "N", "N", "N", "N", "N", "N", "Ga", "Ga", "Ga", "Ga", "Ga", "Ga", "Ni", "B", "B", "Ni", "Ni", "Ni", "Ni", "Ni", "Ni", "Ni", "B", "B", "B", "B", "Ni", "Ni", "Ni", "Ni", "Ni", "Ni", "Ni", "Ni", "B", "B", "B", "B", "Ni", "Ni", "Ni", "Ni", "Ni", "Ni", "Ni", "Ni", "B", "B", "B", "B", "Ni", "Ni", "Ni", "Ni", "Ni", "Ni", "Ni", "Ni", "B", "B", "B", "B", "Ni", "Ni", "Ni", "Ni", "Ni", "Ni", "Ni", "Ni", "B", "B"], "cartesian_positions_angstrom": [[1.2, -7.05, -15.327], [-1.922, -4.327, -15.296], [0.986, -2.429, -15.13], [4.133, -5.166, -15.068], [2.611, -8.628, -14.828], [-0.489, -5.926, -14.796], [4.777, -7.764, -14.763], [1.674, -5.043, -14.654], [0.035, -0.374, -14.488], [3.175, -3.072, -14.48], [-0.129, -3.919, -14.253], [3.005, -6.633, -14.232], [1.51, -3.437, -13.367], [4.691, -6.203, -13.277], [-1.845, -4.341, -13.247], [1.255, -6.986, -13.216], [1.983, -9.717, -12.928], [-1.396, -6.836, -12.892], [-0.42, -2.387, -12.602], [3.482, -7.71, -12.57], [2.961, -5.244, -12.532], [0.386, -4.854, -12.417], [0.112, -0.264, -12.12], [1.677, -8.19, -11.781], [1.355, -2.951, -11.766], [4.702, -8.145, -10.6], [0.021, -0.062, -10.618], [3.139, -5.426, -10.548], [0.01, -5.42, -10.511], [1.535, -8.166, -10.372], [1.571, -2.781, -10.366], [3.202, -9.12, -9.915], [4.682, -6.364, -9.924], [-1.521, -6.349, -9.885], [1.572, -6.274, -9.859], [-0.106, -3.653, -9.82], [3.144, -3.709, -9.772], [3.151, -9.095, -7.933], [4.717, -6.35, -7.924], [-1.572, -6.357, -7.91], [1.576, -6.349, -7.88], [-0.018, -3.628, -7.865], [3.144, -3.636, -7.844], [1.583, -8.17, -7.324], [6.29, -5.456, -7.33], [4.707, -8.164, -7.322], [1.562, -2.72, -7.309], [-0.002, -5.451, -7.309], [3.151, -5.457, -7.299], [1.579, -8.174, -5.428], [-0.001, -5.451, -5.418], [-1.58, -2.722, -5.428], [3.149, -5.452, -5.412], [1.57, -2.723, -5.419], [-0.0, -0.002, -5.434], [3.148, -3.631, -4.76], [-1.575, -6.356, -4.755], [3.145, -9.083, -4.757], [1.574, -6.359, -4.756], [-0.004, -3.632, -4.759], [4.721, -6.357, -4.754], [3.145, -3.632, -2.798], [-1.573, -6.356, -2.798], [3.145, -9.08, -2.798], [1.573, -6.356, -2.798], [0.0, -3.632, -2.798], [4.718, -6.356, -2.798], [1.573, -8.172, -2.226], [0.0, -5.448, -2.226], [-1.573, -2.724, -2.226], [3.145, -5.448, -2.226], [1.573, -2.724, -2.226], [0.0, 0.0, -2.226], [1.573, -8.172, -0.334], [0.0, -5.448, -0.334], [-1.573, -2.724, -0.334], [3.145, -5.448, -0.334], [1.573, -2.724, -0.334], [0.0, 0.0, -0.334], [3.145, -3.632, 0.334], [-1.573, -6.356, 0.334], [3.145, -9.08, 0.334], [1.573, -6.356, 0.334], [0.0, -3.632, 0.334], [4.718, -6.356, 0.334], [3.145, -3.632, 2.3], [-1.573, -6.356, 2.3], [3.145, -9.08, 2.3], [1.573, -6.356, 2.3], [0.0, -3.632, 2.3], [4.718, -6.356, 2.3], [1.573, -8.172, 2.872], [0.0, -5.448, 2.872], [-1.573, -2.724, 2.872], [3.145, -5.448, 2.872], [1.573, -2.724, 2.872], [0.0, 0.0, 2.872], [1.578, -8.173, 4.76], [-0.002, -5.447, 4.761], [-1.571, -2.722, 4.763], [3.148, -5.448, 4.764], [1.572, -2.722, 4.761], [0.002, 0.001, 4.759], [3.147, -3.627, 5.428], [-1.575, -6.355, 5.436], [3.15, -9.083, 5.436], [1.571, -6.356, 5.429], [0.001, -3.632, 5.437], [4.725, -6.354, 5.436], [1.569, -6.356, 7.382], [3.148, -3.622, 7.381], [0.0, -3.63, 7.393], [3.154, -9.085, 7.393], [-1.579, -6.354, 7.391], [4.728, -6.348, 7.395], [3.144, -5.442, 7.941], [1.585, -8.175, 7.968], [4.719, -8.167, 7.978], [-0.009, -5.45, 7.975], [1.574, -2.719, 7.976], [-3.134, -5.445, 8.005], [3.13, -5.444, 9.816], [1.607, -8.183, 9.852], [-0.026, -5.454, 9.856], [4.717, -8.143, 9.864], [1.581, -2.732, 9.865], [-3.121, -5.44, 9.922], [3.176, -3.653, 10.523], [4.696, -6.327, 10.54], [1.56, -6.36, 10.531], [-0.011, -3.629, 10.553], [3.161, -9.057, 10.654], [-1.543, -6.398, 10.687], [-0.054, -0.22, 12.565], [0.223, -4.633, 12.676], [3.299, -7.354, 12.658], [3.094, -2.859, 12.753], [3.757, -5.386, 12.782], [-1.63, -3.56, 12.757], [0.593, -2.666, 12.836], [1.542, -6.262, 12.9], [2.234, -8.927, 13.201], [-0.937, -6.158, 13.194], [5.038, -7.06, 13.306], [1.928, -4.316, 13.348], [0.521, -1.13, 14.33], [3.707, -3.882, 14.372], [3.44, -7.427, 14.635], [0.292, -4.722, 14.666], [5.039, -5.495, 14.838], [-2.244, -4.572, 14.844], [1.86, -2.735, 14.891], [0.892, -7.314, 14.893], [-0.646, -2.617, 15.175], [2.515, -5.341, 15.181], [2.262, -8.933, 15.353], [-0.891, -6.203, 15.372], [0.869, -5.775, 16.395], [4.008, -8.498, 16.372], [0.606, -1.138, 16.519], [3.76, -3.867, 16.528], [-0.937, -4.64, 16.837], [2.222, -7.365, 16.842], [1.206, -3.75, 16.88], [4.362, -6.461, 16.862], [-0.34, -7.242, 17.171], [2.81, -9.963, 17.159], [-0.552, -2.628, 17.339], [2.594, -5.353, 17.345], [1.154, -2.191, 18.329], [4.308, -4.917, 18.328], [4.077, -8.481, 18.492], [0.931, -5.76, 18.509], [5.681, -6.534, 18.814], [2.54, -3.809, 18.813], [-1.619, -5.626, 18.837], [1.523, -8.349, 18.84], [-0.021, -3.679, 19.158], [3.128, -6.398, 19.144], [2.899, -9.966, 19.306], [-0.242, -7.238, 19.319], [-1.677, -4.088, 20.294], [1.478, -6.808, 20.316], [4.396, -4.92, 20.468], [1.254, -2.194, 20.468], [2.857, -8.421, 20.778], [-0.306, -5.715, 20.809], [4.998, -7.519, 20.822], [1.837, -4.799, 20.805], [-2.844, -5.568, 21.114], [0.303, -8.279, 21.131], [3.213, -6.408, 21.284], [0.085, -3.687, 21.283]]}}], "notes_on_the_results": {"notes": ["the search could add or remove atoms at the chemical potentials given, as if from a reservoir, and the interface energy includes what that gained; had the two crystals been their only source, with pure elements left over or the alloy's proportions shifted, the same cells would give 2.09 J/m², or less if those elements reacted in turn"]}, "run_times": ["structure search with the learned potential PET-MAD, 5 runs (192 to 215 atoms): 764 to 1,073 s each on 16 vCPUs (AMD EPYC, Intel Xeon).", "r²SCAN relaxation in our DFT code, 4 runs (193 to 215 atoms): 299 to 667 s each on 16 vCPUs (AMD EPYC, Intel Xeon).", "r²SCAN single point in our DFT code (207 atoms): 3,688 s on 16 vCPUs (Intel Xeon).", "r²SCAN single point in our DFT code, 3 runs (193 to 215 atoms): 360 to 466 s each on 16 vCPUs (Intel Xeon)."]}